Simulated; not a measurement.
{"formula": "LuOCl", "space_group": "R-3m", "property": "one free layer's structure and bands, and the energy to peel it off the crystal", "method": {"name": "r²SCAN+rVV10, with HSE06 for the gap that is marked so", "program": "dft", "known_error": "In our tests its exfoliation energies lay within the wide scatter of measurements for three crystals and 35% under the one measurement for a fourth, the gaps of 11 monolayers were on average a fifth narrower than tunnelling spectra give on a substrate (which itself narrows them), and the ionisation energies of three dichalcogenides were within 0.15 eV of the usual values on a substrate, so that with the narrow gaps their affinities came out 0.4 to 0.6 eV too large, while wide-gap BN's ionisation energy was 1.5 eV too small. Those tests were all without HSE06."}, "notes": ["Here k is in the reciprocal vectors of the layer's cell.", "The layer's values leave out spin–orbit coupling.", "The shortest contact between the crystal's layers is Cl–Cl.", "The layer was relaxed with about 14 Å of vacuum between its images, keeping its symmetry, and wasn't tested for distortions or unstable vibrations. Its cell is converged to about 0.3% by its stress, with any steps made between relaxations in fixed cells.", "The space group and the ground state are the bulk crystal's, as are the sizes of the errors in the later notes, though their warnings about the method hold for the layer too.", "The remaining notes are on the crystal's structure and ground state.", "The gap in r²SCAN+rVV10 is typically 20 to 30% too narrow, by our tests."], "caution": "Some of these results are doubtful; see the notes after them.", "structure": {"free_layer": {"layer_group_in_its_standard_setting": "p-3m1", "cell": {"a": 3.685, "b": 3.685, "gamma": 120.0}, "columns": ["element", "x", "y", "height_Å"], "atoms": [["Lu", 0.3333, 0.6667, -1.401], ["Lu", 0.6667, 0.3333, 1.401], ["O", 0.6667, 0.3333, -0.832], ["O", 0.3333, 0.6667, 0.832], ["Cl", 0.0, 0.0, -3.117], ["Cl", 0.0, 0.0, 3.117]], "relaxed_in": "r²SCAN+rVV10"}, "bulk_crystal": {"cell": {"a": 3.685, "c": 27.727}, "sites": [["Lu", "6c", 0, 0, 0.2172], ["O", "6c", 0, 0, 0.1366], ["Cl", "6c", 0, 0, 0.3877]], "relaxed_in": "r²SCAN+rVV10", "starting_structure": "a calculated one from the Alexandria database"}}, "values": {"exfoliation_energy_meV_per_Å2": 13.9, "exfoliation_energy_meV_per_atom": 27, "layer_band_gap_eV": 5.06, "layer_gap_is_direct": false, "layer_least_direct_gap_eV": 5.52, "layer_valence_top_at": "a point near k = (0.07, 0.05)", "layer_conduction_bottom_at": "K", "layer_band_gap_hse06_eV": 6.2, "layer_ionisation_energy_eV": 8.22, "layer_electron_affinity_eV": 3.16, "layer_magnetic_order": "none", "layer_thickness_between_outermost_nuclei_Å": 6.23, "layer_strain_when_freed_percent": 0.0, "layer_spacing_in_the_crystal_Å": 9.24, "shortest_contact_between_layers_Å": 3.69}, "ground_state": {"method": "r²SCAN+rVV10", "program": "dft", "energy_above_hull_meV_per_atom": 0, "magnetic_order": "none"}, "notes_on_the_results": {"notes": ["Where the edges lie is less sure than the gap, since other valleys may come close.", "In HSE06, by the DFT code, at the same positions and without spin–orbit coupling, the layer's gap is 6.20 eV, indirect by 0.51 eV. The crystal's gap in HSE06 is 6.07 eV.", "The remaining notes are on the crystal's structure and ground state.", "Learned potentials relaxed some other structures of this formula and put them higher, and DFT didn't calculate them, so one may still be lower."]}, "run_times": {"this_property": ["r²SCAN+rVV10 single point, 6 runs (6 atoms): from 5 s to 10 s (both of those: 108 k-points) on 4 vCPUs (AMD EPYC), summing to 42 s.", "r²SCAN+rVV10 relaxation in a fixed cell, 2 runs (6 atoms, 36 k-points, cell with vacuum): 8 s (3 steps) and 9 s (5 steps) on 4 vCPUs (AMD EPYC).", "r²SCAN+rVV10 single point with band energies, 3 runs (6 atoms, 36 k-points, cell with vacuum): from 6 s (bands at 32 k-points) to 10 s (bands at 21 k-points) on 4 vCPUs (AMD EPYC), summing to 26 s.", "HSE06 single point with band energies, 2 runs (6 atoms): 7 s (50 k-points, bands at 1 k-point) and 13 s (25 k-points, bands at 4 k-points, cell with vacuum) on 16 vCPUs.", "Together these used 11 vCPU-minutes."]}}